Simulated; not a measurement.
{"formula": "Rb2SiP4O13", "space_group": "P-1", "property": "Bader charges", "method": {"name": "r²SCAN, with Bader's analysis of the density", "program": "our DFT code", "known_error": "In our tests on over 100 crystals, our DFT code's and VASP's mean charges of an element differed by 0.01 e in the median, and by about 0.3 e at most, in perchlorates, where our DFT code's match a calculation with all the electrons."}, "notes": ["Sites are numbered by element in the order of the structure's list, and are given only where an element's atoms differ by 0.05 e or more.", "A Bader charge is not an oxidation state: in a salt it's usually smaller, and in an alloy it also counts how the atoms share the space.", "Our own script averages the atoms' charges, and gives any maximum of the density on a bond between two like atoms of a non-metal or metalloid to those atoms.", "The remaining notes are on the crystal's structure and ground state.", "The gap in r²SCAN is typically 20 to 30% too narrow, by our tests."], "structure": {"cell": {"a": 4.865, "b": 7.73, "c": 15.182, "alpha": 84.41, "beta": 83.92, "gamma": 81.97}, "sites": [["Rb", "2i", 0.172, 0.2464, 0.4884], ["Rb", "2i", 0.226, 0.1883, 0.9704], ["Si", "2i", 0.0469, 0.4343, 0.2412], ["P", "2i", 0.1745, 0.9108, 0.6924], ["P", "2i", 0.1826, 0.8131, 0.2118], ["P", "2i", 0.3945, 0.7188, 0.8501], ["P", "2i", 0.4851, 0.5839, 0.3368], ["O", "2i", 0.0141, 0.1016, 0.7081], ["O", "2i", 0.0408, 0.2166, 0.2899], ["O", "2i", 0.0536, 0.653, 0.1933], ["O", "2i", 0.2036, 0.4871, 0.6715], ["O", "2i", 0.2196, 0.5812, 0.8266], ["O", "2i", 0.2303, 0.937, 0.134], ["O", "2i", 0.2965, 0.3582, 0.1555], ["O", "2i", 0.3029, 0.7934, 0.936], ["O", "2i", 0.3138, 0.448, 0.3096], ["O", "2i", 0.3214, 0.922, 0.6027], ["O", "2i", 0.3721, 0.8739, 0.77], ["O", "2i", 0.3846, 0.6497, 0.424], ["O", "2i", 0.4584, 0.7433, 0.2578]], "relaxed_in": "r²SCAN", "starting_structure": "a measured one from the Crystallography Open Database"}, "values": {"mean_charges_e": {"Rb": 0.91, "Si": 3.38, "P": 3.88, "O": -1.59}, "charges_of_unlike_sites_e": {"O1": -1.61, "O2": -1.62, "O3": -1.62, "O4": -1.62, "O5": -1.63, "O6": -1.54, "O7": -1.62, "O8": -1.56, "O9": -1.63, "O10": -1.54, "O11": -1.61, "O12": -1.55, "O13": -1.6}, "mean_basin_volumes_Å3": {"Rb": 26.6, "Si": 2.5, "P": 2.8, "O": 15.8}}, "ground_state": {"method": "r²SCAN", "program": "our DFT code", "energy_above_hull_meV_per_atom": 0, "magnetic_order": "none"}, "notes_on_the_results": {"notes": ["The basins leave out 3% of the cell, where the density is under 0.001 electrons per bohr³."]}, "run_times": {"this_property": ["Our DFT code, r²SCAN single point with Bader charges (40 atoms, 80 k-points): 35 s on 16 vCPUs (AMD EPYC)."]}}